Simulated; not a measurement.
{"material": "NiP on Si(001)", "family": "metallic compounds on silicon and germanium", "design": {"semiconductor": "Si", "face": "(001)", "contact": "NiP"}, "name": "NiP on Si(001)", "semiconductor": "Si", "semiconductor_face": "(001)", "contact": "NiP", "contact_structure": "relaxed from COD 1537574", "contact_space_group": "Pbca", "spin": "none, so any magnetic order is left out", "terminating_element": null, "segregated_element": null, "method": "Periodic cells of alternating semiconductor and contact, each with two interfaces and its own orientation of the contact, which takes the strain. The learned potential PET-MAD chose each cell's endings and arrangement. Our DFT code then relaxed all but the semiconductor's middle in r²SCAN (PAW, 480 eV). A barrier joins r²SCAN's Fermi level to the bulk's HSE06 band edges through the electrostatic potential in that middle, with spin–orbit coupling in the valence edge. It and the interface energy are means of the cell's two interfaces. The interface energy is against the bulk semiconductor and the strained contact, whose strain energy is the learned potential's, at the chemical potentials given, which are in the middle of any range that is left free, and against the pure element for any added atoms. That with no reservoir has each cell at the potentials that favour it least, of those that the two crystals allow. A relaxation has settled once its forces are under 0.12 eV/Å and the next step promises under 0.03 eV, or once they are under 0.35 eV/Å and two steps have gained under 0.03 eV.", "check_against_measurements": {"summary": "This method failed its comparison with measurements on such contacts. Against published barriers of 12 compound contacts on Si and Ge, half of them sputtered nitrides and most with one reading, it was 0.30 eV off (root mean square). The difference between two contacts was 0.36 eV off, which is worse than the 0.26 eV of predicting none, and had the right sign in only 7 of 18 pairs that differ by 0.2 eV or more. Three of the nitrides, including the worst miss, had an amorphous layer at the interface, which the calculation lacks, but it fails without them too. SiGe and interface energies are unchecked. So these values are this method's, and aren't known to be a real contact's.", "properties": {}}, "notes": ["every interface is clean and at 0 K; the search lets the outer 3 to 4 Å of each crystal mix, which for a reactive metal can take up most or all of the contact, as that may be only 11 Å thick", "the search is short and can miss the lowest arrangement, and the barriers have no image lowering or band bending", "the k-mesh is shifted to leave out the zone's centre, so states at a band's very edge aren't sampled; a negative barrier means that the Fermi level lies in the band, and its size is rough", "VASP supplied the band edges' small steps from the k-mesh to the true extrema, and the spin–orbit shift"], "electron_barrier_eV": 0.55, "hole_barrier_eV": 0.57, "hse06_band_gap_eV": 1.12, "interface_energy_J_per_m2": 0.89, "interface_energy_with_no_reservoir_J_per_m2": 0.96, "values_are": "means over the cells", "cells_without_a_result": 0, "barrier_standard_error_eV": 0.1, "barrier_standard_error_is": "from the 0.14 eV by which such a contact's cells usually scatter", "chemical_potentials_against_the_elements_eV": {"Si": 0.0, "Ni": -0.47, "P": -0.47}, "cells": [{"contact_face": "(010)", "contact_strains_percent": [3.2, -1.5], "area_angstrom2": 118.4, "formula": "Ni80P80Si136", "electron_barrier_eV": 0.46, "hole_barrier_eV": 0.66, "interface_energy_J_per_m2": 0.82, "k_mesh": [4, 2, 1], "largest_force_eV_per_angstrom": 0.067, "relaxation_settled": true, "thickest_mixed_layer_angstrom": 0.0, "contact_atoms": 160, "contact_atoms_over_3.6_angstrom_from_the_semiconductors": 116, "structure_from_the_learned_potential": {"lattice_angstrom": [[-7.693, 0.0, 0.0], [-3.846, -15.386, 0.0], [1.461, -0.487, 40.379]], "species": ["Ni", "P", "P", "P", "P", "P", "P", "Ni", "Ni", "Ni", "P", "P", "Ni", "Ni", "Ni", "Ni", "Ni", "P", "Ni", "Ni", "Ni", "Ni", "P", "P", "Ni", "P", "Ni", "P", "P", "P", "P", "Ni", "Si", "Si", "Si", "Si", "Si", "Si", "Si", "Si", "Si", "Si", "Si", "Si", "Si", "Si", "Si", "Si", "Si", "Si", "Si", "Si", "Si", "Si", "Si", "Si", "Si", "Si", "Si", "Si", "Si", "Si", "Si", "Si", "Si", "Si", "Si", "Si", "Si", "Si", "Si", "Si", "Si", "Si", "Si", "Si", "Si", "Si", "Si", "Si", "Si", "Si", "Si", "Si", "Si", "Si", "Si", "Si", "Si", "Si", "Si", "Si", "Si", "Si", "Si", "Si", "Si", "Si", "Si", "Si", "Si", "Si", "Si", "Si", "Si", "Si", "Si", "Si", "Si", "Si", "Si", "Si", "Si", "Si", "Si", "Si", "Si", "Si", "Si", "Si", "Si", "Si", "Si", "Si", "Si", "Si", "Si", "Si", "Si", "Si", "Si", "Si", "Si", "Si", "Si", "Si", "Si", "Si", "Si", "Si", "Si", "Si", "Si", "Si", "Si", "Si", "Si", "Si", "Si", "Si", "Si", "Si", "Si", "Si", "Si", "Si", "Si", "Si", "Si", "Si", "Si", "Si", "Si", "Si", "Si", "Si", "Si", "Si", "P", "P", "P", "P", "P", "P", "P", "P", "Ni", "Ni", "Ni", "Ni", "Ni", "Ni", "Ni", "Ni", "Ni", "Ni", "Ni", "Ni", "Ni", "Ni", "Ni", "Ni", "P", "P", "P", "P", "P", "P", "P", "P", "P", "P", "P", "P", "P", "P", "P", "P", "Ni", "Ni", "Ni", "Ni", "Ni", "Ni", "Ni", "Ni", "Ni", "Ni", "Ni", "Ni", "Ni", "Ni", "Ni", "Ni", "P", "P", "P", "P", "P", "P", "P", "P", "P", "P", "P", "P", "P", "P", "P", "P", "Ni", "Ni", "Ni", "Ni", "Ni", "Ni", "Ni", "Ni", "Ni", "Ni", "Ni", "Ni", "Ni", "Ni", "Ni", "Ni", "P", "P", "P", "P", "P", "P", "P", "P", "P", "P", "P", "P", "P", "P", "P", "P", "Ni", "Ni", "Ni", "Ni", "Ni", "Ni", "Ni", "Ni", "Ni", "Ni", "Ni", "Ni", "Ni", "Ni", "Ni", "Ni", "P", "P", "P", "P", "P", "P", "P", "P"], "cartesian_positions_angstrom": [[-3.225, -2.189, -13.783], [-5.41, -2.178, -13.548], [-2.968, -9.447, -13.532], [-7.696, -13.2, -13.577], [-5.992, -5.585, -13.508], [-7.318, -9.813, -13.503], [-2.526, -5.75, -13.446], [-8.128, -6.212, -13.5], [-9.945, -13.949, -13.467], [-5.192, -10.136, -13.434], [-1.086, -1.525, -13.366], [-4.466, -13.614, -13.266], [-3.241, -11.658, -13.259], [-6.198, -7.842, -13.15], [-6.352, -15.054, -13.169], [-1.462, -3.792, -13.052], [-4.296, -6.325, -12.387], [-5.73, -0.377, -12.363], [-2.23, -7.702, -12.325], [-5.251, -3.988, -12.199], [-9.075, -10.137, -12.206], [-7.156, -2.301, -12.063], [-4.364, -8.442, -11.97], [-9.207, -12.346, -11.993], [-3.979, -15.329, -11.942], [-7.414, -4.47, -11.894], [-7.092, -11.513, -11.888], [-4.822, -11.48, -11.657], [-7.821, -7.783, -11.556], [-3.195, -3.476, -11.535], [-3.76, 0.007, -11.382], [-5.564, -13.462, -11.197], [-3.777, -5.434, -10.429], [-7.72, -9.74, -10.319], [-7.809, -13.361, -10.315], [-7.615, -5.931, -10.195], [-4.065, -9.841, -10.203], [-3.641, -1.82, -10.069], [-7.63, -1.332, -10.035], [-3.835, -14.252, -9.932], [-9.692, -9.683, -8.985], [-1.922, -5.759, -8.965], [-5.653, -5.713, -8.924], [-5.673, -1.864, -8.838], [-5.81, -13.506, -8.831], [-9.614, -13.51, -8.8], [-5.897, -9.607, -8.81], [-1.788, -1.858, -8.707], [-1.959, -7.714, -7.598], [-9.678, -11.54, -7.517], [-5.754, -3.822, -7.517], [-5.755, -7.641, -7.516], [-1.88, -3.877, -7.506], [-5.811, -11.555, -7.497], [-5.686, -0.002, -7.404], [-5.78, -15.352, -7.382], [-3.822, 0.003, -6.038], [-7.736, -11.548, -6.139], [-7.716, -7.683, -6.176], [0.034, 0.013, -6.103], [-3.884, -11.542, -6.127], [-3.838, -7.697, -6.146], [-3.825, -3.845, -6.145], [-7.668, -3.853, -6.126], [-7.693, -13.462, -4.76], [-7.693, -9.616, -4.76], [-7.693, -5.77, -4.76], [-3.846, -13.462, -4.76], [-3.846, -9.616, -4.76], [-3.846, -5.77, -4.76], [-3.846, -1.923, -4.76], [-7.693, -1.923, -4.76], [-1.923, -1.923, -3.4], [-5.77, -13.462, -3.4], [-5.77, -9.616, -3.4], [-5.77, -1.923, -3.4], [-9.616, -13.462, -3.4], [-9.616, -9.616, -3.4], [-1.923, -5.77, -3.4], [-5.77, -5.77, -3.4], [-1.923, 0.0, -2.04], [-5.77, -11.539, -2.04], [-5.77, -7.693, -2.04], [-5.77, 0.0, -2.04], [-9.616, -11.539, -2.04], [-9.616, -7.693, -2.04], [-1.923, -3.846, -2.04], [-5.77, -3.846, -2.04], [-7.693, -3.846, -0.68], [0.0, 0.0, -0.68], [-3.846, -11.539, -0.68], [-3.846, -3.846, -0.68], [-3.846, 0.0, -0.68], [-7.693, -11.539, -0.68], [-7.693, -7.693, -0.68], [-3.846, -7.693, -0.68], [-7.693, -1.923, 0.68], [-3.846, -13.462, 0.68], [-3.846, -9.616, 0.68], [-3.846, -1.923, 0.68], [-7.693, -13.462, 0.68], [-7.693, -9.616, 0.68], [-7.693, -5.77, 0.68], [-3.846, -5.77, 0.68], [-5.77, -5.77, 2.04], [-5.77, -1.923, 2.04], [-9.616, -13.462, 2.04], [-1.923, -5.77, 2.04], [-1.923, -1.923, 2.04], [-5.77, -13.462, 2.04], [-5.77, -9.616, 2.04], [-9.616, -9.616, 2.04], [-5.77, -3.846, 3.4], [-5.77, 0.0, 3.4], [-9.616, -11.539, 3.4], [-1.923, -3.846, 3.4], [-1.923, 0.0, 3.4], [-5.77, -11.539, 3.4], [-5.77, -7.693, 3.4], [-9.616, -7.693, 3.4], [-3.846, -7.693, 4.76], [-3.846, -3.846, 4.76], [-3.846, 0.0, 4.76], [-7.693, -7.693, 4.76], [-7.693, -3.846, 4.76], [0.0, 0.0, 4.76], [-3.846, -11.539, 4.76], [-7.693, -11.539, 4.76], [-3.81, -5.779, 6.122], [-3.857, -1.923, 6.113], [-7.685, -13.45, 6.129], [-7.69, -5.778, 6.119], [-7.734, -1.914, 6.113], [-3.867, -13.461, 6.12], [-3.825, -9.62, 6.132], [-7.703, -9.624, 6.137], [-5.802, -1.883, 7.426], [-5.748, -5.842, 7.435], [-9.631, -13.4, 7.45], [-5.76, -9.686, 7.465], [-1.956, -1.934, 7.51], [-5.771, -13.486, 7.524], [-1.896, -5.763, 7.527], [-9.613, -9.594, 7.547], [-5.793, -3.866, 8.681], [-9.661, -15.313, 8.778], [-5.711, -7.786, 8.813], [-2.019, -0.031, 8.897], [-5.739, -11.564, 8.902], [-9.644, -11.536, 8.904], [-1.92, -3.84, 8.909], [-9.538, -7.66, 8.938], [-3.943, -3.776, 10.114], [-3.885, -15.354, 10.149], [-7.617, -3.876, 10.175], [-7.695, -11.587, 10.225], [-3.822, -7.652, 10.232], [-7.826, -15.291, 10.264], [-7.552, -7.712, 10.271], [-3.844, -11.478, 10.353], [-4.578, -5.686, 11.272], [-7.028, -1.895, 11.281], [-4.628, -1.902, 11.332], [-6.969, -5.753, 11.467], [-4.191, -13.512, 11.567], [-7.546, -9.704, 11.574], [-3.543, -9.48, 11.692], [-7.943, -13.401, 11.715], [-6.062, -13.681, 12.93], [-9.302, -9.83, 13.01], [-8.985, -6.345, 13.26], [-6.06, -10.127, 13.296], [-7.506, -2.195, 13.437], [-10.739, -13.956, 13.442], [-4.003, -2.398, 13.446], [-4.551, -6.059, 13.477], [-9.523, -12.025, 13.496], [-7.692, -4.427, 13.509], [-4.803, -8.265, 13.566], [-2.821, -0.41, 13.598], [-6.786, -6.671, 13.637], [-3.906, -10.519, 13.661], [-8.652, -14.319, 13.694], [-1.899, -2.801, 13.838], [-5.842, -11.988, 14.534], [-8.779, -8.171, 14.596], [-6.766, -0.4, 14.724], [-3.862, -4.245, 14.749], [-5.867, -2.779, 14.786], [-3.004, -6.662, 14.873], [-7.803, -10.472, 14.882], [-4.89, -14.266, 14.877], [-1.717, -4.724, 14.893], [-6.615, -8.497, 14.882], [-4.595, -0.742, 14.922], [-3.638, -12.298, 14.916], [-6.053, -4.975, 14.92], [-7.962, -12.64, 14.978], [-1.244, -1.056, 14.988], [-3.224, -8.845, 15.022], [-5.659, -10.91, 16.67], [-8.544, -7.059, 16.687], [-3.686, -3.181, 16.761], [-10.424, -14.725, 16.758], [-6.024, -14.283, 16.789], [-8.932, -10.45, 16.781], [-4.127, -6.616, 16.802], [-6.97, -2.773, 16.765], [-10.211, -12.466, 16.84], [-5.413, -8.642, 16.766], [-8.296, -4.8, 16.827], [-3.471, -0.918, 16.845], [-3.418, -10.1, 16.853], [-6.3, -6.258, 16.781], [-1.455, -2.381, 16.793], [-8.198, -13.905, 16.814], [-6.284, -12.544, 18.205], [-9.177, -8.7, 18.211], [-4.37, -4.864, 18.224], [-7.243, -1.023, 18.207], [-7.172, -10.184, 18.191], [-2.365, -6.337, 18.202], [-5.241, -2.488, 18.216], [-4.278, -14.034, 18.228], [-3.676, -8.353, 18.286], [-6.544, -4.514, 18.265], [-1.722, -0.652, 18.279], [-8.465, -12.182, 18.284], [-4.094, -11.795, 18.289], [-6.968, -7.945, 18.259], [-2.152, -4.09, 18.275], [-5.04, -0.243, 18.292], [-6.486, -13.716, 20.144], [-9.378, -9.866, 20.154], [-4.576, -6.032, 20.16], [-7.437, -2.179, 20.152], [-6.065, -10.275, 20.148], [-8.959, -6.441, 20.157], [-4.134, -2.577, 20.164], [-10.857, -14.126, 20.171], [-4.777, -8.273, 20.24], [-7.654, -4.425, 20.22], [-2.841, -0.578, 20.225], [-9.576, -12.11, 20.23], [-3.894, -10.651, 20.244], [-6.782, -6.803, 20.238], [-1.964, -2.956, 20.239], [-8.691, -14.493, 20.256], [-5.807, -12.027, 21.603], [-8.703, -8.177, 21.602], [-3.897, -4.337, 21.577], [-6.76, -0.483, 21.625], [-4.928, -14.412, 21.591], [-7.809, -10.551, 21.602], [-3.019, -6.714, 21.627], [-5.882, -2.862, 21.614], [-3.635, -12.4, 21.682], [-6.529, -8.541, 21.682], [-1.724, -4.708, 21.664], [-4.576, -0.842, 21.707], [-3.214, -8.959, 21.699], [-6.112, -5.115, 21.702], [-1.277, -1.268, 21.678], [-8.012, -12.797, 21.683], [-5.597, -10.846, 23.524], [-8.533, -7.025, 23.566], [-3.741, -3.191, 23.526], [-10.444, -14.684, 23.573], [-6.012, -14.32, 23.549], [-8.911, -10.465, 23.559], [-4.131, -6.628, 23.596], [-6.993, -2.78, 23.56], [-10.184, -12.461, 23.614], [-5.396, -8.614, 23.625], [-8.283, -4.787, 23.596], [-3.464, -0.926, 23.687], [-3.396, -10.098, 23.656], [-6.307, -6.25, 23.668], [-1.469, -2.421, 23.617], [-8.19, -13.943, 23.616], [-6.262, -12.54, 24.886], [-9.171, -8.725, 24.977], [-4.418, -4.869, 24.993], [-7.245, -1.023, 24.936], [-7.144, -10.2, 25.054], [-2.386, -6.357, 25.14], [-5.283, -2.491, 25.068], [-4.298, -14.061, 25.168], [-3.692, -8.396, 25.147], [-6.62, -4.516, 25.164], [-1.744, -0.816, 25.144], [-8.454, -12.24, 25.086], [-4.06, -11.796, 25.067], [-6.977, -7.939, 25.068], [-2.18, -4.124, 24.989], [-5.045, -0.23, 25.059]]}, "structure_relaxed_in_r2scan": {"lattice_angstrom": [[-7.693, 0.0, 0.0], [-3.846, -15.386, 0.0], [1.425, -0.458, 40.408]], "species": ["Ni", "P", "P", "P", "P", "P", "P", "Ni", "Ni", "Ni", "P", "P", "Ni", "Ni", "Ni", "Ni", "Ni", "P", "Ni", "Ni", "Ni", "Ni", "P", "P", "Ni", "P", "Ni", "P", "P", "P", "P", "Ni", "Si", "Si", "Si", "Si", "Si", "Si", "Si", "Si", "Si", "Si", "Si", "Si", "Si", "Si", "Si", "Si", "Si", "Si", "Si", "Si", "Si", "Si", "Si", "Si", "Si", "Si", "Si", "Si", "Si", "Si", "Si", "Si", "Si", "Si", "Si", "Si", "Si", "Si", "Si", "Si", "Si", "Si", "Si", "Si", "Si", "Si", "Si", "Si", "Si", "Si", "Si", "Si", "Si", "Si", "Si", "Si", "Si", "Si", "Si", "Si", "Si", "Si", "Si", "Si", "Si", "Si", "Si", "Si", "Si", "Si", "Si", "Si", "Si", "Si", "Si", "Si", "Si", "Si", "Si", "Si", "Si", "Si", "Si", "Si", "Si", "Si", "Si", "Si", "Si", "Si", "Si", "Si", "Si", "Si", "Si", "Si", "Si", "Si", "Si", "Si", "Si", "Si", "Si", "Si", "Si", "Si", "Si", "Si", "Si", "Si", "Si", "Si", "Si", "Si", "Si", "Si", "Si", "Si", "Si", "Si", "Si", "Si", "Si", "Si", "Si", "Si", "Si", "Si", "Si", "Si", "Si", "Si", "Si", "Si", "Si", "Si", "P", "P", "P", "P", "P", "P", "P", "P", "Ni", "Ni", "Ni", "Ni", "Ni", "Ni", "Ni", "Ni", "Ni", "Ni", "Ni", "Ni", "Ni", "Ni", "Ni", "Ni", "P", "P", "P", "P", "P", "P", "P", "P", "P", "P", "P", "P", "P", "P", "P", "P", "Ni", "Ni", "Ni", "Ni", "Ni", "Ni", "Ni", "Ni", "Ni", "Ni", "Ni", "Ni", "Ni", "Ni", "Ni", "Ni", "P", "P", "P", "P", "P", "P", "P", "P", "P", "P", "P", "P", "P", "P", "P", "P", "Ni", "Ni", "Ni", "Ni", "Ni", "Ni", "Ni", "Ni", "Ni", "Ni", "Ni", "Ni", "Ni", "Ni", "Ni", "Ni", "P", "P", "P", "P", "P", "P", "P", "P", "P", "P", "P", "P", "P", "P", "P", "P", "Ni", "Ni", "Ni", "Ni", "Ni", "Ni", "Ni", "Ni", "Ni", "Ni", "Ni", "Ni", "Ni", "Ni", "Ni", "Ni", "P", "P", "P", "P", "P", "P", "P", "P"], "cartesian_positions_angstrom": [[-3.216, -2.169, -13.825], [-5.396, -2.19, -13.543], [-2.992, -9.404, -13.494], [-7.689, -13.158, -13.537], [-6.012, -5.572, -13.473], [-7.337, -9.839, -13.52], [-2.549, -5.808, -13.454], [-8.143, -6.222, -13.503], [-9.922, -13.921, -13.52], [-5.206, -10.131, -13.436], [-1.103, -1.512, -13.399], [-4.475, -13.613, -13.254], [-3.256, -11.64, -13.304], [-6.233, -7.835, -13.182], [-6.386, -15.031, -13.154], [-1.485, -3.825, -13.118], [-4.311, -6.294, -12.341], [-5.759, -0.363, -12.406], [-2.273, -7.696, -12.222], [-5.284, -3.976, -12.159], [-9.074, -10.127, -12.215], [-7.165, -2.283, -12.092], [-4.418, -8.42, -11.972], [-9.256, -12.357, -11.98], [-3.994, -15.342, -11.957], [-7.444, -4.442, -11.888], [-7.11, -11.542, -11.862], [-4.824, -11.465, -11.672], [-7.842, -7.78, -11.563], [-3.232, -3.481, -11.563], [-3.802, 0.038, -11.38], [-5.517, -13.448, -11.206], [-3.752, -5.422, -10.388], [-7.702, -9.768, -10.331], [-7.778, -13.325, -10.29], [-7.622, -5.928, -10.192], [-4.068, -9.83, -10.206], [-3.661, -1.817, -10.089], [-7.625, -1.361, -10.045], [-3.829, -14.286, -9.92], [-9.685, -9.687, -8.99], [-1.91, -5.77, -8.932], [-5.659, -5.717, -8.92], [-5.679, -1.86, -8.825], [-5.787, -13.518, -8.824], [-9.607, -13.506, -8.812], [-5.899, -9.605, -8.807], [-1.794, -1.876, -8.726], [-1.952, -7.73, -7.586], [-9.681, -11.544, -7.521], [-5.753, -3.823, -7.516], [-5.751, -7.644, -7.512], [-1.884, -3.876, -7.499], [-5.811, -11.558, -7.498], [-5.671, 0.006, -7.406], [-5.768, -15.369, -7.388], [-3.809, 0.002, -6.036], [-7.739, -11.549, -6.142], [-7.712, -7.684, -6.171], [0.043, 0.007, -6.104], [-3.884, -11.539, -6.128], [-3.834, -7.699, -6.142], [-3.828, -3.846, -6.141], [-7.667, -3.851, -6.125], [-7.693, -13.462, -4.76], [-7.693, -9.616, -4.76], [-7.693, -5.77, -4.76], [-3.846, -13.462, -4.76], [-3.846, -9.616, -4.76], [-3.846, -5.77, -4.76], [-3.846, -1.923, -4.76], [-7.693, -1.923, -4.76], [-1.923, -1.923, -3.4], [-5.77, -13.462, -3.4], [-5.77, -9.616, -3.4], [-5.77, -1.923, -3.4], [-9.616, -13.462, -3.4], [-9.616, -9.616, -3.4], [-1.923, -5.77, -3.4], [-5.77, -5.77, -3.4], [-1.923, 0.0, -2.04], [-5.77, -11.539, -2.04], [-5.77, -7.693, -2.04], [-5.77, 0.0, -2.04], [-9.616, -11.539, -2.04], [-9.616, -7.693, -2.04], [-1.923, -3.846, -2.04], [-5.77, -3.846, -2.04], [-7.693, -3.846, -0.68], [0.0, 0.0, -0.68], [-3.846, -11.539, -0.68], [-3.846, -3.846, -0.68], [-3.846, 0.0, -0.68], [-7.693, -11.539, -0.68], [-7.693, -7.693, -0.68], [-3.846, -7.693, -0.68], [-7.693, -1.923, 0.68], [-3.846, -13.462, 0.68], [-3.846, -9.616, 0.68], [-3.846, -1.923, 0.68], [-7.693, -13.462, 0.68], [-7.693, -9.616, 0.68], [-7.693, -5.77, 0.68], [-3.846, -5.77, 0.68], [-5.77, -5.77, 2.04], [-5.77, -1.923, 2.04], [-9.616, -13.462, 2.04], [-1.923, -5.77, 2.04], [-1.923, -1.923, 2.04], [-5.77, -13.462, 2.04], [-5.77, -9.616, 2.04], [-9.616, -9.616, 2.04], [-5.77, -3.846, 3.4], [-5.77, 0.0, 3.4], [-9.616, -11.539, 3.4], [-1.923, -3.846, 3.4], [-1.923, 0.0, 3.4], [-5.77, -11.539, 3.4], [-5.77, -7.693, 3.4], [-9.616, -7.693, 3.4], [-3.846, -7.693, 4.76], [-3.846, -3.846, 4.76], [-3.846, 0.0, 4.76], [-7.693, -7.693, 4.76], [-7.693, -3.846, 4.76], [0.0, 0.0, 4.76], [-3.846, -11.539, 4.76], [-7.693, -11.539, 4.76], [-3.81, -5.779, 6.121], [-3.853, -1.922, 6.114], [-7.675, -13.45, 6.127], [-7.686, -5.777, 6.117], [-7.727, -1.913, 6.115], [-3.862, -13.461, 6.121], [-3.825, -9.619, 6.128], [-7.704, -9.623, 6.134], [-5.794, -1.885, 7.437], [-5.745, -5.839, 7.443], [-9.619, -13.405, 7.448], [-5.76, -9.678, 7.463], [-1.95, -1.932, 7.507], [-5.764, -13.479, 7.529], [-1.892, -5.761, 7.519], [-9.614, -9.593, 7.54], [-5.781, -3.866, 8.689], [-9.648, -15.314, 8.781], [-5.714, -7.782, 8.813], [-2.015, -0.026, 8.891], [-5.731, -11.555, 8.899], [-9.637, -11.531, 8.889], [-1.907, -3.838, 8.899], [-9.538, -7.661, 8.92], [-3.922, -3.774, 10.118], [-3.879, -15.349, 10.147], [-7.606, -3.869, 10.172], [-7.69, -11.57, 10.219], [-3.813, -7.649, 10.225], [-7.812, -15.283, 10.269], [-7.562, -7.691, 10.265], [-3.826, -11.464, 10.344], [-4.573, -5.686, 11.269], [-7.011, -1.885, 11.271], [-4.61, -1.895, 11.333], [-6.965, -5.744, 11.476], [-4.158, -13.497, 11.561], [-7.546, -9.684, 11.568], [-3.534, -9.473, 11.688], [-7.933, -13.381, 11.708], [-6.042, -13.692, 12.911], [-9.284, -9.832, 13.03], [-8.987, -6.37, 13.257], [-6.035, -10.141, 13.277], [-7.491, -2.207, 13.43], [-10.729, -13.981, 13.448], [-3.993, -2.4, 13.455], [-4.54, -6.069, 13.472], [-9.516, -12.041, 13.453], [-7.7, -4.444, 13.506], [-4.796, -8.272, 13.564], [-2.82, -0.428, 13.56], [-6.766, -6.659, 13.634], [-3.882, -10.519, 13.647], [-8.635, -14.323, 13.688], [-1.878, -2.815, 13.819], [-5.845, -12.003, 14.53], [-8.779, -8.188, 14.629], [-6.783, -0.419, 14.729], [-3.878, -4.255, 14.757], [-5.853, -2.762, 14.783], [-3.002, -6.664, 14.884], [-7.797, -10.486, 14.891], [-4.912, -14.266, 14.847], [-1.724, -4.747, 14.881], [-6.608, -8.518, 14.846], [-4.597, -0.746, 14.912], [-3.623, -12.317, 14.882], [-6.054, -4.97, 14.919], [-7.957, -12.659, 14.973], [-1.244, -1.058, 14.95], [-3.24, -8.854, 15.041], [-5.655, -10.894, 16.68], [-8.517, -7.036, 16.712], [-3.678, -3.168, 16.771], [-10.422, -14.714, 16.764], [-6.036, -14.278, 16.774], [-8.951, -10.448, 16.776], [-4.129, -6.621, 16.813], [-6.982, -2.769, 16.767], [-10.223, -12.461, 16.832], [-5.414, -8.626, 16.748], [-8.284, -4.775, 16.813], [-3.485, -0.907, 16.854], [-3.44, -10.102, 16.879], [-6.307, -6.244, 16.794], [-1.474, -2.382, 16.773], [-8.219, -13.913, 16.825], [-6.272, -12.546, 18.223], [-9.157, -8.696, 18.239], [-4.353, -4.87, 18.244], [-7.241, -1.03, 18.22], [-7.178, -10.204, 18.182], [-2.361, -6.357, 18.217], [-5.249, -2.519, 18.223], [-4.296, -14.069, 18.228], [-3.673, -8.357, 18.283], [-6.536, -4.515, 18.266], [-1.732, -0.665, 18.267], [-8.473, -12.187, 18.272], [-4.092, -11.827, 18.296], [-6.954, -7.959, 18.259], [-2.146, -4.096, 18.267], [-5.056, -0.268, 18.302], [-6.495, -13.727, 20.161], [-9.374, -9.881, 20.167], [-4.564, -6.043, 20.176], [-7.451, -2.182, 20.173], [-6.075, -10.286, 20.152], [-8.953, -6.453, 20.169], [-4.139, -2.596, 20.174], [-10.873, -14.148, 20.188], [-4.786, -8.294, 20.225], [-7.66, -4.441, 20.212], [-2.862, -0.598, 20.219], [-9.596, -12.134, 20.219], [-3.89, -10.65, 20.22], [-6.766, -6.798, 20.228], [-1.959, -2.951, 20.227], [-8.7, -14.497, 20.242], [-5.825, -12.023, 21.601], [-8.705, -8.177, 21.614], [-3.903, -4.34, 21.608], [-6.797, -0.494, 21.671], [-4.938, -14.386, 21.634], [-7.808, -10.532, 21.634], [-3.01, -6.696, 21.661], [-5.886, -2.848, 21.637], [-3.653, -12.39, 21.679], [-6.532, -8.53, 21.677], [-1.729, -4.696, 21.657], [-4.602, -0.84, 21.696], [-3.214, -8.956, 21.683], [-6.114, -5.109, 21.697], [-1.308, -1.259, 21.69], [-8.022, -12.793, 21.671], [-5.616, -10.85, 23.529], [-8.536, -7.031, 23.587], [-3.727, -3.194, 23.558], [-10.439, -14.672, 23.597], [-6.025, -14.306, 23.589], [-8.942, -10.449, 23.566], [-4.153, -6.612, 23.601], [-7.009, -2.759, 23.563], [-10.207, -12.443, 23.627], [-5.401, -8.596, 23.629], [-8.27, -4.765, 23.584], [-3.464, -0.918, 23.664], [-3.425, -10.097, 23.629], [-6.322, -6.25, 23.656], [-1.487, -2.421, 23.632], [-8.211, -13.931, 23.622], [-6.26, -12.519, 24.93], [-9.186, -8.72, 25.003], [-4.399, -4.869, 25.026], [-7.222, -1.013, 24.953], [-7.164, -10.212, 25.046], [-2.389, -6.386, 25.124], [-5.293, -2.527, 25.075], [-4.3, -14.058, 25.206], [-3.695, -8.409, 25.142], [-6.602, -4.537, 25.16], [-1.731, -0.79, 25.144], [-8.45, -12.229, 25.09], [-4.07, -11.776, 25.088], [-6.98, -7.942, 25.08], [-2.162, -4.14, 25.028], [-5.048, -0.235, 25.05]]}}, {"contact_face": "(111)", "contact_strains_percent": [4.2, -6.1], "area_angstrom2": 59.2, "formula": "Ni28P26Si72", "electron_barrier_eV": 0.64, "hole_barrier_eV": 0.48, "interface_energy_J_per_m2": 0.97, "k_mesh": [4, 4, 1], "largest_force_eV_per_angstrom": 0.07, "relaxation_settled": true, "thickest_mixed_layer_angstrom": 0.0, "contact_atoms": 54, "contact_atoms_over_3.6_angstrom_from_the_semiconductors": 30, "structure_from_the_learned_potential": {"lattice_angstrom": [[-7.693, 0.0, 0.0], [-3.846, -7.693, 0.0], [-0.144, 2.183, 35.974]], "species": ["P", "Ni", "P", "Ni", "Ni", "Ni", "P", "P", "Ni", "P", "P", "Ni", "Ni", "Ni", "P", "P", "Si", "Si", "Si", "Si", "Si", "Si", "Si", "Si", "Si", "Si", "Si", "Si", "Si", "Si", "Si", "Si", "Si", "Si", "Si", "Si", "Si", "Si", "Si", "Si", "Si", "Si", "Si", "Si", "Si", "Si", "Si", "Si", "Si", "Si", "Si", "Si", "Si", "Si", "Si", "Si", "Si", "Si", "Si", "Si", "Si", "Si", "Si", "Si", "Si", "Si", "Si", "Si", "Si", "Si", "Si", "Si", "Si", "Si", "Si", "Si", "Si", "Si", "Si", "Si", "Si", "Si", "Si", "Si", "Si", "Si", "Si", "Si", "P", "Ni", "P", "Ni", "Ni", "Ni", "Ni", "Ni", "P", "P", "Ni", "Ni", "P", "P", "P", "P", "Ni", "P", "Ni", "P", "Ni", "Ni", "Ni", "Ni", "P", "Ni", "P", "Ni", "P", "P", "P", "P", "Ni", "P", "Ni", "P", "Ni", "Ni"], "cartesian_positions_angstrom": [[-2.294, -0.104, -14.495], [-6.284, -4.147, -13.964], [-9.536, -7.291, -13.788], [-3.998, -7.258, -13.896], [-4.091, -1.071, -13.572], [-9.964, -5.124, -13.395], [-4.544, -5.208, -13.034], [-1.869, -3.086, -12.524], [-6.075, -6.86, -12.5], [-7.864, -4.947, -12.463], [-5.252, -2.746, -12.468], [-7.412, -2.817, -12.239], [-6.063, -0.703, -11.992], [-3.637, -3.867, -11.55], [-4.194, -7.534, -11.366], [-3.912, -0.28, -11.327], [-7.736, -5.941, -10.355], [-7.684, -1.812, -10.266], [-3.873, -5.621, -10.181], [-3.759, -2.172, -10.089], [-9.616, -5.76, -8.888], [-5.83, -5.724, -8.898], [-5.764, -1.903, -8.845], [-1.844, -1.944, -8.794], [-9.588, -7.676, -7.495], [-5.765, -7.661, -7.51], [-5.822, -3.834, -7.491], [-9.586, -3.87, -7.476], [-7.683, 0.014, -6.14], [-3.83, 0.003, -6.124], [-7.698, -3.853, -6.094], [-3.859, -3.852, -6.148], [-3.846, -5.77, -4.76], [-7.693, -5.77, -4.76], [-7.693, -1.923, -4.76], [-3.846, -1.923, -4.76], [-5.77, -1.923, -3.4], [-1.923, -1.923, -3.4], [-5.77, -5.77, -3.4], [-9.616, -5.77, -3.4], [-5.77, 0.0, -2.04], [-1.923, 0.0, -2.04], [-5.77, -3.846, -2.04], [-9.616, -3.846, -2.04], [-3.846, -3.846, -0.68], [-7.693, -3.846, -0.68], [0.0, 0.0, -0.68], [-3.846, 0.0, -0.68], [-3.846, -1.923, 0.68], [-7.693, -1.923, 0.68], [-3.846, -5.77, 0.68], [-7.693, -5.77, 0.68], [-9.616, -5.77, 2.04], [-5.77, -5.77, 2.04], [-5.77, -1.923, 2.04], [-1.923, -1.923, 2.04], [-9.616, -3.846, 3.4], [-5.77, -3.846, 3.4], [-5.77, 0.0, 3.4], [-1.923, 0.0, 3.4], [-3.846, 0.0, 4.76], [0.0, 0.0, 4.76], [-3.846, -3.846, 4.76], [-7.693, -3.846, 4.76], [-7.69, -5.765, 6.124], [-3.847, -5.765, 6.125], [-3.853, -1.927, 6.121], [-7.695, -1.933, 6.126], [-1.932, -1.936, 7.48], [-9.614, -5.772, 7.483], [-5.769, -5.75, 7.492], [-5.772, -1.947, 7.492], [-5.757, -7.692, 8.815], [-5.76, -0.015, 8.827], [-1.948, -3.854, 8.86], [-5.782, -3.848, 8.907], [-3.827, -0.026, 10.168], [-3.839, -7.67, 10.18], [-7.742, -3.831, 10.244], [-3.841, -3.9, 10.282], [-7.762, -5.811, 11.528], [-3.764, -1.927, 11.571], [-7.698, -1.868, 11.583], [-3.853, -5.846, 11.656], [-5.706, -1.656, 12.851], [-5.872, -5.905, 12.904], [-1.895, -1.48, 12.99], [-9.594, -6.063, 13.01], [-5.575, -3.842, 13.881], [-7.508, -2.684, 13.968], [-9.224, -4.092, 14.171], [-6.652, -7.456, 14.31], [-5.517, -0.125, 14.549], [-3.571, -3.645, 14.871], [-1.756, -1.908, 15.213], [-7.48, -5.144, 15.236], [-3.9, -1.466, 15.382], [-7.351, -1.191, 15.699], [-3.519, -6.704, 16.004], [-5.698, -2.718, 15.917], [-5.715, -6.571, 16.079], [-8.997, -6.412, 16.374], [-3.025, -4.688, 16.669], [-6.367, -4.496, 17.055], [-2.764, -0.636, 17.212], [-1.133, -2.2, 17.388], [-8.579, -4.45, 17.435], [-4.518, -1.927, 17.68], [-4.601, -5.616, 18.006], [-6.71, -1.668, 17.968], [-8.738, -7.479, 18.375], [-3.036, -3.431, 18.573], [-10.949, -7.258, 18.653], [-6.724, -4.913, 19.301], [-6.604, -7.142, 19.1], [-1.077, -0.912, 19.234], [-9.011, -4.72, 19.544], [-4.566, -4.485, 19.909], [-6.363, -2.776, 19.953], [-1.986, -2.548, 20.412], [-9.949, -6.477, 20.477], [-4.386, -0.262, 20.608], [-4.235, -2.48, 20.765], [-7.632, -0.248, 21.171], [-7.954, -3.904, 21.426], [-6.024, -7.82, 21.353]]}, "structure_relaxed_in_r2scan": {"lattice_angstrom": [[-7.693, 0.0, 0.0], [-3.846, -7.693, 0.0], [-0.062, 2.103, 35.996]], "species": ["P", "Ni", "P", "Ni", "Ni", "Ni", "P", "P", "Ni", "P", "P", "Ni", "Ni", "Ni", "P", "P", "Si", "Si", "Si", "Si", "Si", "Si", "Si", "Si", "Si", "Si", "Si", "Si", "Si", "Si", "Si", "Si", "Si", "Si", "Si", "Si", "Si", "Si", "Si", "Si", "Si", "Si", "Si", "Si", "Si", "Si", "Si", "Si", "Si", "Si", "Si", "Si", "Si", "Si", "Si", "Si", "Si", "Si", "Si", "Si", "Si", "Si", "Si", "Si", "Si", "Si", "Si", "Si", "Si", "Si", "Si", "Si", "Si", "Si", "Si", "Si", "Si", "Si", "Si", "Si", "Si", "Si", "Si", "Si", "Si", "Si", "Si", "Si", "P", "Ni", "P", "Ni", "Ni", "Ni", "Ni", "Ni", "P", "P", "Ni", "Ni", "P", "P", "P", "P", "Ni", "P", "Ni", "P", "Ni", "Ni", "Ni", "Ni", "P", "Ni", "P", "Ni", "P", "P", "P", "P", "Ni", "P", "Ni", "P", "Ni", "Ni"], "cartesian_positions_angstrom": [[-2.427, -0.035, -14.504], [-6.333, -4.106, -14.004], [-9.751, -7.25, -13.724], [-4.106, -7.974, -14.165], [-4.2, -1.004, -13.587], [-9.994, -5.055, -13.453], [-4.555, -5.135, -13.091], [-1.905, -3.062, -12.513], [-5.895, -6.835, -12.499], [-7.912, -4.834, -12.506], [-5.274, -2.751, -12.506], [-7.469, -2.674, -12.314], [-6.057, -0.698, -11.95], [-3.665, -3.854, -11.567], [-4.128, -7.499, -11.271], [-3.818, -0.268, -11.386], [-7.734, -5.917, -10.403], [-7.696, -1.797, -10.233], [-3.818, -5.555, -10.142], [-3.758, -2.161, -10.092], [-9.58, -5.768, -8.86], [-5.814, -5.729, -8.925], [-5.757, -1.909, -8.842], [-1.857, -1.957, -8.776], [-9.575, -7.685, -7.484], [-5.761, -7.66, -7.519], [-5.824, -3.842, -7.496], [-9.579, -3.877, -7.453], [-7.679, 0.016, -6.141], [-3.82, -0.001, -6.12], [-7.689, -3.852, -6.087], [-3.861, -3.857, -6.145], [-3.846, -5.77, -4.76], [-7.693, -5.77, -4.76], [-7.693, -1.923, -4.76], [-3.846, -1.923, -4.76], [-5.77, -1.923, -3.4], [-1.923, -1.923, -3.4], [-5.77, -5.77, -3.4], [-9.616, -5.77, -3.4], [-5.77, 0.0, -2.04], [-1.923, 0.0, -2.04], [-5.77, -3.846, -2.04], [-9.616, -3.846, -2.04], [-3.846, -3.846, -0.68], [-7.693, -3.846, -0.68], [0.0, 0.0, -0.68], [-3.846, 0.0, -0.68], [-3.846, -1.923, 0.68], [-7.693, -1.923, 0.68], [-3.846, -5.77, 0.68], [-7.693, -5.77, 0.68], [-9.616, -5.77, 2.04], [-5.77, -5.77, 2.04], [-5.77, -1.923, 2.04], [-1.923, -1.923, 2.04], [-9.616, -3.846, 3.4], [-5.77, -3.846, 3.4], [-5.77, 0.0, 3.4], [-1.923, 0.0, 3.4], [-3.846, 0.0, 4.76], [0.0, 0.0, 4.76], [-3.846, -3.846, 4.76], [-7.693, -3.846, 4.76], [-7.688, -5.761, 6.122], [-3.845, -5.762, 6.124], [-3.853, -1.923, 6.122], [-7.692, -1.929, 6.128], [-1.933, -1.916, 7.483], [-9.611, -5.756, 7.481], [-5.767, -5.734, 7.491], [-5.769, -1.931, 7.499], [-5.748, -7.667, 8.816], [-5.752, 0.008, 8.826], [-1.954, -3.837, 8.854], [-5.779, -3.833, 8.909], [-3.818, 0.017, 10.167], [-3.828, -7.64, 10.179], [-7.748, -3.81, 10.236], [-3.84, -3.871, 10.286], [-7.777, -5.768, 11.545], [-3.746, -1.889, 11.563], [-7.71, -1.842, 11.562], [-3.849, -5.817, 11.661], [-5.699, -1.628, 12.821], [-5.874, -5.906, 12.918], [-1.893, -1.376, 12.963], [-9.612, -6.079, 13.044], [-5.592, -3.819, 13.882], [-7.507, -2.634, 13.918], [-9.199, -4.068, 14.226], [-6.609, -7.444, 14.364], [-5.548, -0.145, 14.579], [-3.584, -3.67, 14.839], [-1.772, -1.923, 15.192], [-7.504, -5.157, 15.262], [-3.922, -1.492, 15.368], [-7.375, -1.235, 15.691], [-3.498, -6.79, 16.144], [-5.7, -2.761, 15.928], [-5.714, -6.604, 16.138], [-8.971, -6.438, 16.362], [-3.052, -4.711, 16.654], [-6.399, -4.509, 17.066], [-2.747, -0.672, 17.204], [-1.106, -2.216, 17.364], [-8.622, -4.474, 17.427], [-4.511, -1.942, 17.682], [-4.644, -5.62, 18.004], [-6.693, -1.68, 17.976], [-8.689, -7.486, 18.386], [-3.08, -3.483, 18.577], [-10.933, -7.273, 18.617], [-6.733, -4.935, 19.307], [-6.557, -7.177, 19.101], [-1.032, -0.954, 19.252], [-9.014, -4.716, 19.535], [-4.552, -4.59, 19.955], [-6.377, -2.805, 19.934], [-2.001, -2.587, 20.396], [-9.849, -6.499, 20.456], [-4.324, -0.312, 20.639], [-4.256, -2.541, 20.708], [-7.571, -0.253, 21.121], [-7.953, -3.979, 21.45], [-5.969, -7.814, 21.382]]}}], "notes_on_the_results": {"notes": ["the search could add or remove atoms at the chemical potentials given, as if from a reservoir, and the interface energy includes what that gained; had the two crystals been their only source, with pure elements left over, the same cells would give 0.96 J/m², or less if those elements reacted in turn"]}, "run_times": ["structure search with the learned potential PET-MAD, 2 runs (126 to 296 atoms): 698 to 1,491 s each on 16 vCPUs (AMD EPYC).", "r²SCAN relaxation in our DFT code (296 atoms): 352 s on 60 vCPUs (AMD EPYC).", "r²SCAN single point in our DFT code (296 atoms): 1,063 s on 60 vCPUs (AMD EPYC).", "r²SCAN relaxation in our DFT code (126 atoms): 110 s on 16 vCPUs (AMD EPYC).", "r²SCAN single point in our DFT code (126 atoms): 76 s on 16 vCPUs (AMD EPYC)."]}